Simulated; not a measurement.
{"material": "amorphous SiO₂/largely crystalline HfO₂ with an oxide layer of 75% Nb and 25% Ba", "family": "dipole layers between amorphous silica and largely crystalline hafnia", "design": {"dopant": "Nb", "codopant": "Ba", "share": 25}, "added_cations_1e14_per_cm2": {"Ba": 1.81, "Nb": 5.44}, "method": "Learned potentials made this structure. NEP89 quenched the two films, and PET-MAD relaxed them, and then, with every mass set to 25 u, melted the middle of the stack at 5000 K, held it at 3200 K for 4.5 ps, cooled it to 1400 K in 9 ps and then to 100 K, and relaxed it. r²SCAN at 500 eV (PAW, Γ point, dipole correction) then relaxed it for up to 12 steps, towards 0.12 eV/Å. Atoms tagged 0 stayed where the potentials put them, and those tagged 2 moved as one body. The undoped stacks' and crystalline oxides' values were calculated beforehand in the DFT code, with the same PAW files. A threshold shift is the vacuum step of a blank, which is the same stack with a layer of HfO₂, less this stack's.", "check_against_measurements": "This method missed its check: for six elements, differences between mean shifts were 0.32 V off, where 0.25 was allowed and predicting no change gives 0.44. That supports a large change's direction, and not its size. The other quantities are unchecked. No measured shift was compared for Ba. No measured shift was compared for Nb.", "limits": "There is no silicon channel, gate metal or fixed charge, and the layer was put at the interface by hand. The potentials have no explicit long-range electrostatics. PET-MAD's energies favour large dipoles more than r²SCAN's do, so it probably exaggerates differences between layers. The slab's free faces can set its gap. The melt's height is fixed by an assumed volume for each oxide, which the added thickness mostly repeats.", "note": "This is one small glass. Its step scatters from glass to glass by 0.6 to 1.2 V, depending on the layer, so only the mean of many is a prediction. A state's shares are as the DFT code divides it among the atoms, and another division would give other shares.", "zero_of_the_shifts": "The blank only adds HfO₂ to HfO₂, which should shift nothing, yet its vacuum step lies 0.26 ± 0.05 V from that of the stack with no layer, for an unknown cause. So the zero of these shifts is unsure by about that much, and those from the blank were mostly more negative than the measured ones.", "threshold_shift_of_all_cells_V": {"mean": -0.672, "standard_error": 0.066, "cells": 127, "mean_from_the_stack_with_no_layer": -0.406}, "r2SCAN": {"vacuum_step_hafnia_less_silica_eV": -0.749, "slab_gap_eV": 3.215, "highest_filled_state_shares": {"O": 0.95, "Si": 0.0, "Hf": 0.05, "Nb": 0.0, "Ba": 0.0}, "lowest_empty_state_shares": {"O": 0.31, "Si": 0.01, "Hf": 0.01, "Nb": 0.66, "Ba": 0.01}, "threshold_shift_V": -0.396, "largest_force_left_eV_per_angstrom": 0.116, "dopants": {"Ba": {"effective_coordination_number": 5.75, "oxygen_bond_angstrom": 2.775, "share_of_its_oxygens_on_Si": 0.0, "share_of_its_oxygens_on_Hf": 0.77}, "Nb": {"effective_coordination_number": 4.77, "oxygen_bond_angstrom": 1.924, "share_of_its_oxygens_on_Si": 0.26, "share_of_its_oxygens_on_Hf": 0.39}}, "Si_O_Si_bridges": 45, "oxygens_on_one_Si": 6, "O_O_bonds": 0}, "structure_from_the_learned_potentials": {"cell_angstrom": [10.5, 10.5, 30.0], "elements": "O O O O O O O O O Si O O Si Si O Si Si Si O O O O O O O Si O O O O O Si O O O O O O O O O O Si Si Si O Si O O O Si O O O Si Si O O Si Si Si O Si O Si Si O O Si O Si Si O Hf O O Hf Hf Hf O O Hf Hf O O O O Hf O O O O Hf Hf Hf Hf Hf O O O O Hf Hf O O O Hf O Hf O O O Hf Hf O O Hf O O Hf O Hf O O O Hf Hf O O O O O O Hf O O O O O O O O O O Nb O Nb O Nb O Nb O O Ba O O Nb O O Ba O Nb O O O O O O O", "tags": "0110111011010100010100100010011100100001110011011111110100010000010011112111221212211112112211111122211222221222112122222212122111112212221211111111111111111111111111111", "positions_angstrom": [[2.528, 2.356, 7.937], [2.583, 8.701, 10.804], [9.246, 0.034, 10.923], [9.384, 2.866, 5.664], [1.217, 2.841, 12.971], [9.279, 2.292, 12.315], [8.887, 9.599, 15.415], [5.701, 1.542, 8.322], [2.434, 0.766, 11.761], [1.53, 7.659, 10.099], [9.777, 0.232, 5.933], [1.15, 6.316, 10.951], [1.121, 2.605, 8.711], [9.088, 0.683, 12.422], [4.651, 5.591, 5.394], [5.046, 5.304, 8.548], [5.757, 1.38, 6.709], [10.158, 9.827, 9.809], [10.267, 6.33, 7.749], [5.344, 0.277, 19.019], [6.161, 8.542, 8.051], [0.676, 4.146, 8.554], [3.588, 0.33, 9.416], [8.3, 8.687, 6.382], [2.06, 7.514, 8.535], [2.782, 2.344, 6.318], [4.374, 1.613, 16.106], [6.246, 7.569, 5.608], [6.214, 5.723, 7.516], [0.041, 8.304, 10.164], [1.115, 10.497, 9.606], [10.076, 5.952, 11.343], [2.756, 3.814, 5.63], [6.211, 10.37, 6.235], [5.372, 1.728, 10.797], [10.495, 1.789, 7.869], [9.468, 9.701, 8.388], [2.093, 6.323, 6.225], [4.251, 1.66, 6.096], [5.658, 9.661, 10.133], [1.026, 2.424, 10.314], [4.887, 10.075, 13.402], [6.706, 8.83, 6.555], [8.045, 3.649, 6.25], [2.479, 10.296, 10.454], [3.24, 3.251, 11.21], [3.29, 5.213, 6.213], [7.158, 8.6, 13.21], [10.182, 0.042, 13.424], [4.911, 6.76, 9.422], [1.97, 2.333, 11.626], [5.287, 4.114, 9.601], [7.508, 0.567, 12.822], [9.161, 7.124, 12.033], [1.117, 7.121, 7.263], [4.82, 3.243, 10.884], [1.428, 1.684, 5.669], [7.371, 4.934, 5.422], [9.78, 4.975, 8.516], [10.151, 3.361, 13.152], [6.162, 5.963, 5.911], [6.855, 2.518, 6.274], [9.676, 9.382, 6.817], [8.59, 4.231, 7.69], [10.389, 1.69, 6.237], [5.882, 8.099, 9.587], [3.717, 4.89, 7.743], [0.492, 8.458, 6.572], [6.528, 10.049, 13.595], [9.314, 5.378, 10.013], [5.162, 0.639, 9.614], [7.58, 7.405, 12.206], [3.629, 9.086, 24.606], [3.628, 4.285, 19.159], [1.886, 3.123, 18.915], [5.481, 3.003, 18.653], [1.88, 2.686, 24.176], [1.88, 7.934, 24.173], [0.195, 4.292, 19.173], [7.132, 6.645, 24.542], [7.152, 2.827, 20.564], [3.629, 5.27, 23.075], [5.38, 7.934, 24.174], [2.017, 0.295, 19.021], [5.452, 3.96, 12.168], [0.682, 7.976, 14.894], [5.426, 5.504, 19.028], [0.133, 0.021, 23.075], [0.273, 8.056, 20.65], [7.151, 8.014, 20.751], [0.128, 3.836, 24.599], [5.378, 9.401, 22.786], [1.88, 1.712, 20.427], [5.432, 1.659, 20.461], [5.392, 6.885, 20.503], [0.356, 9.456, 19.082], [7.209, 4.39, 19.202], [0.078, 2.794, 20.618], [0.131, 6.647, 24.542], [3.631, 1.396, 24.548], [1.88, 4.15, 22.784], [7.038, 9.445, 19.31], [3.686, 9.505, 19.392], [8.882, 9.405, 22.782], [1.882, 1.423, 22.594], [8.883, 6.676, 22.588], [8.88, 2.684, 24.169], [0.131, 9.088, 24.6], [8.858, 1.641, 20.33], [7.127, 3.834, 24.595], [5.376, 1.422, 22.588], [7.131, 1.395, 24.539], [8.963, 7.011, 20.51], [1.945, 6.899, 20.462], [5.38, 6.673, 22.59], [5.86, 3.91, 14.991], [5.378, 2.684, 24.169], [8.879, 4.153, 22.781], [8.885, 1.425, 22.586], [0.129, 5.27, 23.074], [1.882, 6.672, 22.59], [7.13, 0.018, 23.073], [8.418, 0.47, 18.648], [3.63, 3.837, 24.601], [8.974, 8.435, 18.987], [7.129, 5.27, 23.074], [3.63, 0.019, 23.079], [1.97, 5.616, 18.846], [2.059, 8.265, 18.823], [7.162, 5.527, 20.94], [3.615, 5.504, 20.891], [3.661, 0.287, 20.983], [1.883, 9.398, 22.782], [8.881, 7.937, 24.17], [0.016, 0.274, 20.714], [3.63, 6.645, 24.546], [0.13, 1.395, 24.545], [5.377, 4.151, 22.779], [0.195, 5.522, 20.876], [7.13, 9.086, 24.599], [8.941, 3.093, 18.727], [10.332, 4.455, 17.071], [8.882, 5.695, 18.994], [0.378, 9.57, 17.046], [0.384, 9.71, 15.14], [9.566, 1.493, 16.439], [5.543, 5.103, 13.625], [6.431, 10.486, 15.168], [8.986, 3.28, 16.516], [3.981, 4.309, 17.041], [7.932, 0.23, 16.573], [3.623, 8.065, 20.839], [10.121, 4.803, 12.455], [8.631, 7.128, 16.617], [7.396, 4.455, 17.048], [3.723, 2.789, 20.572], [5.381, 3.09, 16.676], [7.029, 6.136, 13.091], [2.22, 10.497, 14.852], [2.698, 6.755, 16.402], [7.138, 9.194, 17.291], [4.073, 10.431, 15.164], [9.49, 3.549, 14.637], [6.944, 7.574, 10.72], [4.139, 6.057, 14.108], [5.306, 8.265, 19.001], [4.059, 9.065, 16.292], [7.132, 2.032, 16.588], [7.158, 0.294, 20.938]]}, "structure_after_r2SCAN": {"cell_angstrom": [10.5, 10.5, 30.0], "elements": "O O O O O O O O O Si O O Si Si O Si Si Si O O O O O O O Si O O O O O Si O O O O O O O O O O Si Si Si O Si O O O Si O O O Si Si O O Si Si Si O Si O Si Si O O Si O Si Si O Hf O O Hf Hf Hf O O Hf Hf O O O O Hf O O O O Hf Hf Hf Hf Hf O O O O Hf Hf O O O Hf O Hf O O O Hf Hf O O Hf O O Hf O Hf O O O Hf Hf O O O O O O Hf O O O O O O O O O O Nb O Nb O Nb O Nb O O Ba O O Nb O O Ba O Nb O O O O O O O", "tags": "0110111011010100010100100010011100100001110011011111110100010000010011112111221212211112112211111122211222221222112122222212122111112212221211111111111111111111111111111", "positions_angstrom": [[2.528, 2.356, 7.937], [2.634, 8.653, 10.804], [9.383, -0.059, 10.966], [9.384, 2.866, 5.664], [1.519, 2.843, 12.89], [9.561, 2.188, 12.309], [9.518, 9.242, 15.226], [5.701, 1.542, 8.322], [2.604, 0.737, 11.64], [1.584, 7.618, 10.099], [9.777, 0.232, 5.933], [1.259, 6.244, 10.906], [1.121, 2.605, 8.711], [9.435, 0.577, 12.476], [4.651, 5.591, 5.394], [5.046, 5.304, 8.548], [5.757, 1.38, 6.709], [10.226, 9.769, 9.785], [10.267, 6.33, 7.749], [6.243, -0.106, 18.843], [6.161, 8.542, 8.051], [0.676, 4.146, 8.554], [3.668, 0.203, 9.303], [8.3, 8.687, 6.382], [2.06, 7.514, 8.535], [2.782, 2.344, 6.318], [5.163, 1.547, 16.022], [6.246, 7.569, 5.608], [6.214, 5.723, 7.516], [0.092, 8.241, 10.117], [1.185, 10.428, 9.546], [10.209, 5.864, 11.327], [2.756, 3.814, 5.63], [6.211, 10.37, 6.235], [5.438, 1.652, 10.765], [10.495, 1.789, 7.869], [9.468, 9.701, 8.388], [2.093, 6.323, 6.225], [4.251, 1.66, 6.096], [5.731, 9.612, 10.163], [1.051, 2.364, 10.298], [5.266, 10.056, 13.576], [6.706, 8.83, 6.555], [8.045, 3.649, 6.25], [2.56, 10.226, 10.37], [3.319, 3.227, 10.942], [3.29, 5.213, 6.213], [7.329, 8.454, 13.054], [10.67, -0.011, 13.339], [4.953, 6.748, 9.455], [2.132, 2.291, 11.502], [5.405, 4.119, 9.582], [7.93, 0.43, 13.077], [9.356, 7.074, 12.007], [1.117, 7.121, 7.263], [4.92, 3.18, 10.809], [1.428, 1.684, 5.669], [7.371, 4.934, 5.422], [9.78, 4.975, 8.516], [10.449, 3.273, 13.096], [6.162, 5.963, 5.911], [6.855, 2.518, 6.274], [9.676, 9.382, 6.817], [8.59, 4.231, 7.69], [10.389, 1.69, 6.237], [5.955, 8.072, 9.573], [3.717, 4.89, 7.743], [0.492, 8.458, 6.572], [6.892, 9.869, 13.695], [9.361, 5.323, 10.036], [5.217, 0.569, 9.588], [7.765, 7.328, 12.004], [4.504, 8.668, 24.45], [4.467, 3.91, 19.039], [2.76, 2.716, 18.768], [6.324, 2.636, 18.529], [2.755, 2.268, 24.02], [2.755, 7.517, 24.018], [1.059, 3.878, 19.035], [8.006, 6.228, 24.387], [8.006, 2.402, 20.46], [4.504, 4.853, 22.92], [6.255, 7.516, 24.019], [2.811, -0.1, 18.832], [5.445, 3.741, 12.214], [1.474, 7.956, 14.45], [6.31, 5.103, 18.955], [1.008, -0.397, 22.919], [1.115, 7.658, 20.508], [8.001, 7.597, 20.636], [1.002, 3.418, 24.444], [6.253, 8.983, 22.63], [2.751, 1.289, 20.265], [6.267, 1.245, 20.309], [6.225, 6.516, 20.368], [1.171, 9.041, 18.925], [8.059, 3.975, 19.148], [0.939, 2.374, 20.457], [1.006, 6.229, 24.386], [4.506, 0.978, 24.392], [2.755, 3.732, 22.628], [7.897, 9.015, 19.197], [4.541, 9.12, 19.082], [9.757, 8.987, 22.626], [2.757, 1.006, 22.438], [9.758, 6.258, 22.432], [9.755, 2.266, 24.013], [1.006, 8.67, 24.444], [9.714, 1.212, 20.204], [8.002, 3.416, 24.44], [6.251, 1.004, 22.432], [8.006, 0.977, 24.383], [9.818, 6.581, 20.374], [2.789, 6.517, 20.318], [6.255, 6.255, 22.435], [6.676, 3.873, 14.856], [6.253, 2.267, 24.014], [9.754, 3.735, 22.625], [9.76, 1.007, 22.43], [1.004, 4.852, 22.918], [2.757, 6.254, 22.435], [8.005, -0.4, 22.918], [9.261, 0.057, 18.473], [4.505, 3.419, 24.446], [9.8, 8.005, 18.869], [8.004, 4.852, 22.918], [4.505, -0.399, 22.924], [2.786, 5.219, 18.706], [2.848, 7.857, 18.658], [8.069, 5.122, 20.819], [4.457, 5.11, 20.744], [4.521, -0.12, 20.765], [2.758, 8.981, 22.626], [9.756, 7.519, 24.015], [0.851, -0.147, 20.56], [4.504, 6.227, 24.39], [1.005, 0.977, 24.39], [6.252, 3.733, 22.624], [1.048, 5.11, 20.731], [8.005, 8.668, 24.443], [9.766, 2.658, 18.599], [11.182, 3.985, 16.944], [9.741, 5.266, 18.844], [1.041, 9.004, 16.86], [1.006, 9.568, 14.979], [10.364, 1.057, 16.211], [5.908, 4.928, 13.559], [6.926, 10.018, 15.309], [9.776, 2.826, 16.472], [4.871, 4.116, 16.948], [8.635, -0.179, 16.47], [4.464, 7.678, 20.6], [10.277, 4.729, 12.449], [9.441, 6.763, 16.508], [8.139, 4.043, 16.987], [4.577, 2.393, 20.431], [6.315, 2.998, 16.58], [7.163, 5.966, 12.655], [2.793, 10.491, 15.017], [3.189, 6.61, 16.324], [7.972, 8.723, 17.18], [4.622, 10.362, 15.41], [9.965, 3.382, 14.631], [7.193, 7.57, 10.506], [4.605, 5.898, 14.247], [6.187, 7.864, 18.849], [4.551, 9.106, 16.738], [7.935, 1.656, 16.405], [8.035, -0.124, 20.789]]}, "run_times": ["melt and quench of 2 cells with the learned potential PET-MAD, 64 runs (169 atoms): 2,236 to 5,344 s each on 4 vCPUs (AMD EPYC, Intel Xeon).", "r²SCAN relaxation, 127 runs (169 atoms): 127 to 1,087 s each on 16 vCPUs (AMD EPYC, Intel Xeon).", "HSE06 single point, 4 runs (169 atoms): 777 to 958 s each on 16 vCPUs (Intel Xeon)."]}